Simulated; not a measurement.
{"material": "amorphous Al₄₁Ta₃₂La₂₇ oxide", "family": "amorphous high-κ oxides", "design": {"base": "Al", "second": "Ta", "second_percent": 32, "third": "La", "third_percent": 27, "fourth": null, "fourth_percent": 0, "nitrogen": 0}, "nominal_atomic_percent": {"Al": 14.54, "La": 9.57, "O": 64.54, "Ta": 11.35}, "method": "One cell of this glass, which learned potentials quenched from the melt and DFT then relaxed. One cell's values scatter about the glass's. Springs kept the hot anions from pairing. So fast a quench leaves more disorder than a real glass has, and the composition may really crystallise or unmix. VASP then calculated the cells in r²SCAN+rVV10 at one k-point, without spin. A cell counts as relaxed if no force is over 0.15 eV/Å. A learned potential proposes how the ions follow a strain or a field, and directions in which it slides are pinned. That can leave one cell's modulus a fifth too high. The moduli are Voigt's averages, an upper bound. Neighbours are counted within 1.32 times the cation's usual distance to its three nearest anions, and their means are over the cations. The mean bond length averages each kind of bond's median. The formation energy is from the elements' crystals and molecules, whose runs had their own cutoff and k-meshes, with no correction. The electrons' responses are plain r²SCAN's. The spectrum is of independent electrons on a finer mesh, with the empty bands raised by HSE06's shift. Tauc's line is fitted where α is 30,000 to 200,000 per cm, and no gap is given where it ends well below the cells' lowest transitions. The index is at 633 nm, from ε∞ in a finite field, with that spectrum's dispersion.", "check_against_measurements": {"summary": "Against measurements on dense films and bulk glasses of oxides and oxynitrides, this method's mean error, and its root-mean-square error in a change, were: density 1% low and 5% (45 cases); Young's modulus 18% low and 21% (29 cases); index 1% high and 3% (34 cases); dielectric constant κ 3% low and 37% (76 cases); Tauc gap 13% low and 23% (31 cases, and 1 with no value). Over amorphous materials of all sorts, they were 1% high and 2% for 50 bond lengths, and 1% high and 13% for 53 coordination numbers. No formation energy or thermal conductivity was compared.", "properties": {"density": {"bar": "met", "least_change_taken_as_resolved": "12%"}, "Young's modulus": {"bar": "missed, with an error in a change of 21% (23% among films), against a bar of 11% and 64% for predicting no change", "least_change_taken_as_resolved": "26%"}, "refractive index": {"bar": "missed, with an error in a change of 4.1% among films, against a bar of 3.5% and 19% for predicting no change", "least_change_taken_as_resolved": "7%"}, "dielectric constant κ": {"bar": "missed, with an error in a change of 37% (45% among films), against a bar of 15% and 90% for predicting no change", "least_change_taken_as_resolved": "57%"}, "Tauc gap": {"bar": "missed, with an error in a change of 23%, against a bar of 9% and 39% for predicting no change", "least_change_taken_as_resolved": "26%"}, "mean bond length": {"bar": "missed, with an error in a change of 2.7% among films, against a bar of 2% and 22% for predicting no change", "least_change_taken_as_resolved": "4%"}, "mean coordination number": {"bar": "missed, with an error in a change of 13% (15% among films), against a bar of 10% and 69% for predicting no change", "least_change_taken_as_resolved": "17%"}}}, "atoms_in_the_cell": {"Al": 14, "La": 9, "O": 62, "Ta": 11}, "density_g_per_cm3": 6.203, "youngs_modulus_gpa": 90.033, "mean_coordination": 5.882, "mean_bond_length_angstrom": 2.132, "formation_energy_ev_per_atom": -3.32, "bulk_modulus_gpa": 92.139, "shear_modulus_gpa": 33.666, "failures": [], "structure_from_the_learned_potential": {"cubic_cell_side_angstrom": 10.81, "positions_angstrom": {"Al": [[7.923, 1.311, 1.743], [6.382, 9.495, 3.7], [8.546, 7.816, 5.479], [3.263, 9.559, 1.037], [0.355, 0.445, 5.526], [3.077, 5.642, 7.7], [3.728, 7.809, 5.087], [3.925, 1.142, 10.269], [9.02, 6.397, 3.256], [2.589, 8.381, 7.559], [1.844, 9.509, 3.549], [0.506, 7.981, 5.292], [1.338, 0.631, 8.678], [10.176, 9.337, 7.775]], "La": [[5.774, 3.475, 8.394], [10.599, 3.16, 3.483], [7.522, 0.891, 5.856], [0.327, 7.721, 0.503], [9.05, 4.307, 0.525], [1.787, 3.822, 10.252], [3.799, 1.11, 3.658], [7.019, 8.93, 8.624], [10.318, 6.174, 8.225]], "O": [[4.626, 8.429, 8.636], [6.052, 7.199, 10.5], [1.717, 1.325, 2.327], [3.375, 9.683, 2.768], [8.075, 1.464, 10.774], [6.684, 4.089, 10.677], [7.623, 6.512, 4.623], [0.811, 8.102, 7.011], [3.549, 1.565, 6.114], [3.967, 3.182, 2.571], [8.972, 8.061, 2.358], [8.699, 2.777, 2.324], [8.749, 10.503, 8.045], [2.639, 10.184, 8.32], [3.358, 6.91, 6.556], [6.366, 2.895, 5.939], [0.233, 2.768, 0.759], [1.789, 0.046, 4.616], [3.516, 9.314, 6.182], [5.944, 10.399, 7.107], [2.174, 1.325, 10.278], [4.27, 2.872, 10.684], [4.086, 5.351, 9.279], [7.249, 5.17, 7.284], [2.046, 5.053, 1.713], [10.373, 9.472, 5.164], [0.3, 5.558, 10.211], [10.096, 5.294, 2.482], [0.749, 2.256, 5.618], [1.562, 9.881, 0.578], [9.841, 0.341, 1.742], [10.462, 8.383, 9.274], [4.56, 1.234, 8.651], [3.287, 7.838, 0.587], [6.238, 2.059, 1.899], [10.674, 0.609, 9.734], [9.661, 3.203, 9.127], [4.421, 10.655, 0.42], [4.96, 5.361, 1.873], [1.769, 2.272, 8.075], [7.453, 5.991, 2.217], [7.777, 9.301, 10.766], [3.865, 6.556, 3.703], [5.671, 0.1, 4.459], [6.207, 8.272, 2.328], [8.762, 6.698, 10.684], [7.942, 9.244, 4.646], [2.273, 4.098, 4.556], [1.461, 4.817, 7.429], [7.51, 1.924, 8.02], [9.69, 0.811, 4.416], [7.648, 10.603, 2.686], [0.348, 0.011, 7.26], [2.006, 8.008, 4.456], [8.825, 8.015, 7.176], [0.331, 9.162, 2.742], [5.48, 8.069, 4.642], [2.421, 7.108, 8.863], [9.989, 6.942, 4.805], [8.916, 3.937, 5.084], [3.847, 4.117, 7.026], [5.744, 4.882, 4.341]], "Ta": [[0.711, 0.851, 0.875], [7.24, 4.495, 5.562], [5.465, 3.555, 1.166], [4.136, 0.077, 7.141], [9.466, 9.966, 3.323], [5.878, 6.521, 3.373], [2.181, 3.191, 6.495], [3.205, 4.841, 3.067], [7.561, 7.744, 0.876], [8.954, 1.479, 9.169], [4.216, 7.17, 9.926]]}}, "structure_relaxed_by_dft": {"cubic_cell_side_angstrom": 10.726, "positions_angstrom": {"Al": [[7.758, 1.359, 1.778], [6.179, 9.46, 3.848], [8.653, 7.881, 5.404], [3.393, 9.476, 0.986], [0.403, 0.579, 5.56], [2.978, 5.632, 7.704], [3.629, 7.716, 5.019], [3.927, 1.015, 9.957], [9.003, 6.279, 3.325], [2.622, 8.354, 7.537], [1.845, 9.591, 3.464], [0.571, 7.785, 5.25], [1.376, 0.586, 8.624], [10.136, 9.191, 7.774]], "La": [[5.701, 3.44, 8.323], [10.487, 3.07, 3.401], [7.536, 0.911, 5.905], [0.586, 7.435, 0.375], [8.955, 4.257, 0.529], [1.69, 3.623, 10.181], [3.734, 1.35, 3.548], [6.995, 8.837, 8.637], [10.046, 5.953, 8.058]], "O": [[4.639, 8.22, 8.498], [6.096, 7.189, 10.47], [1.681, 1.221, 2.36], [3.427, 9.777, 2.714], [7.9, 1.556, 10.722], [6.62, 4.124, 10.57], [7.618, 6.53, 4.641], [0.839, 8.102, 6.944], [3.493, 1.709, 5.92], [3.596, 3.236, 2.091], [8.979, 8.019, 2.549], [8.445, 2.863, 2.379], [8.712, 10.408, 8.065], [2.719, 10.157, 8.147], [3.199, 6.838, 6.479], [6.363, 2.922, 5.948], [0.196, 2.595, 0.849], [1.79, 0.061, 4.689], [3.481, 9.19, 6.085], [5.998, 10.265, 7.127], [2.18, 1.219, 10.238], [4.369, 2.719, 10.392], [4.015, 5.251, 9.274], [7.395, 5.166, 7.329], [1.914, 5.365, 1.547], [10.144, 9.088, 4.932], [0.243, 5.38, 10.017], [10.047, 5.213, 2.46], [0.676, 2.344, 5.59], [1.699, 9.694, 0.464], [9.501, 0.483, 1.764], [10.402, 8.203, 9.221], [4.514, 1.257, 8.323], [3.401, 7.734, 0.679], [6.002, 2.038, 1.989], [10.618, 0.498, 9.737], [9.701, 3.109, 9.062], [4.54, 10.438, 0.146], [4.924, 5.3, 1.874], [1.793, 2.231, 7.998], [7.43, 5.962, 2.254], [7.833, 9.286, 0.086], [3.829, 6.503, 3.653], [5.337, 0.083, 4.76], [6.2, 8.263, 2.405], [8.764, 6.642, 10.714], [7.76, 9.266, 4.726], [2.297, 4.033, 4.373], [1.401, 4.79, 7.369], [7.516, 1.934, 7.996], [9.635, 0.743, 4.522], [7.4, 10.663, 2.86], [0.313, 10.724, 7.217], [1.954, 8.004, 4.244], [8.791, 7.968, 7.139], [0.359, 9.624, 2.508], [5.385, 7.983, 4.672], [2.416, 7.092, 8.88], [10.008, 6.638, 4.905], [8.897, 3.893, 5.075], [3.812, 4.18, 6.967], [5.747, 4.861, 4.376]], "Ta": [[0.648, 0.574, 0.977], [7.266, 4.523, 5.582], [5.367, 3.507, 1.07], [4.23, 0.087, 6.771], [9.25, 9.929, 3.294], [5.855, 6.479, 3.39], [2.195, 3.198, 6.423], [3.075, 4.917, 2.855], [7.574, 7.71, 0.964], [8.903, 1.422, 9.181], [4.255, 7.054, 9.889]]}}, "run_times": ["melt and quench on the learned potential PET-MAD-S 1.6 (with VASP's single points, to correct its pressure), 6 runs (96 to 102 atoms): 5,962 to 8,326 s each on 4 vCPUs (AMD EPYC).", "r²SCAN+rVV10 relaxation in VASP, 6 runs (96 to 102 atoms): 887 to 4,348 s each on 16 vCPUs (AMD EPYC, Intel Xeon).", "r²SCAN response to a field in VASP, 4 runs (101 to 102 atoms): 1,595 to 3,829 s each on 16 vCPUs (AMD EPYC, Intel Xeon).", "r²SCAN+rVV10 force constants in VASP, 4 runs (101 to 102 atoms): 708 to 1,120 s each on 16 vCPUs (AMD EPYC, Intel Xeon).", "r²SCAN+rVV10 elastic constants in VASP, 5 runs (96 to 102 atoms): 1,225 to 3,879 s each on 16 vCPUs (AMD EPYC).", "HSE06 levels in VASP, 4 runs (101 to 102 atoms): 298 to 463 s each on 16 vCPUs (AMD EPYC, Intel Xeon).", "r²SCAN optical spectrum in VASP, 4 runs (101 to 102 atoms): 923 to 1,079 s each on 16 vCPUs (AMD EPYC).", "r²SCAN+rVV10 elastic constants in VASP, with no result: 2,483 s on 16 vCPUs (AMD EPYC)."]}